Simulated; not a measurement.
{"formula": "MnPSe4", "space_group": "C2/m", "property": "magnetic moments under pressure", "method": {"name": "r²SCAN+rVV10, from cells of slightly less and more volume with the shape and atoms relaxed, at 0 K", "program": "dft", "known_error": "In our tests of r²SCAN on three strongly magnetic metals, the net moment's fall with pressure was within 12% of the measured one in two of them, but three times too small in YFe₂, and in 29 crystals whose d ln m/d ln V was 1 or more, another meta-GGA found no magnetic order in half, and typically differed by a factor of two in the rest."}, "notes": ["Its molecules, chains or layers are only weakly bound to one another, so the modulus, and any slope per GPa, is rough.", "The remaining notes are on the crystal's structure and ground state.", "Without a U, r²SCAN+rVV10 can turn an insulating sulfide or selenide with moments into a metal, as r²SCAN did GaV₄S₈ in our tests, though most such metals had no gap in HSE06 either.", "r²SCAN+rVV10 can give a metal moments that are too large, or that the real one lacks, and can choose the wrong order."], "caution": "The crystal's structure or ground state is in some doubt; see the notes after the results.", "values": {"log_moment_slope_with_log_volume": 0.34, "hydrostatic_bulk_modulus_GPa": 30.0}, "structure": {"cell": {"a": 12.133, "b": 3.484, "c": 6.123, "beta": 99.46}, "sites": [["Mn", "2a", 0, 0, 0], ["P", "2d", 0, 0.5, 0.5], ["Se", "4i", 0.1182, 0, 0.363], ["Se", "4i", 0.3838, 0, 0.1306]], "relaxed_in": "r²SCAN+rVV10", "starting_structure": "a calculated one from the Alexandria database"}, "ground_state": {"method": "r²SCAN+rVV10", "program": "dft", "energy_above_hull_meV_per_atom": 74, "magnetic_order": "ferromagnetic", "kind_of_order_is_decided_in_this_method": false}, "notes_on_the_results": {"notes": ["With 2% less and more volume (steps of 0.02 in ln V), and the shape and atoms relaxed, in the same magnetic order, the pressure changes by +0.67 and −0.53 GPa, which is a bulk modulus of 30.0 GPa. Each 1% of volume changes a by 0.76%, b by 0.12% and c by 0.10%, and the angles too.", "The integral of the spin density's size, which is 0.64 μB per atom, changes by −0.70% when squeezed and by +0.65% when stretched, so d ln m/d ln V is 0.34. The net moment changes by −0.002 and −0.002 μB per formula unit.", "The remaining notes are on the crystal's structure and ground state.", "The magnetic order is undecided, since the lowest states are too close to rank with confidence."]}, "run_times": {"this_property": ["r²SCAN+rVV10 relaxation in a fixed cell, 9 runs (6 atoms, 756 k-points, spin-polarised): from 18 s (1 step) to 38 s (3 steps) on 16 vCPUs (AMD EPYC), summing to 4.6 min."]}}